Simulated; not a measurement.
{"step": "Rh(MeCp)* → Rh(cyclo[C(CH2)CHCHCHCH])* + H*", "abbreviations": {"MeCp": "methylcyclopentadienyl, C6H7"}, "face": "Rh(100)", "about": "Part of a network of reactions for the thermal atomic layer deposition of Rh on itself. The slab was cut from the crystal at rev-vdW-DF2's lattice (a = 3.811 Å), and is 7.6 Å thick, with its lowest 60% of atoms held. In rev-vdW-DF2 its surface energy is 14% above that of the lowest face that was tried, (111). In rev-vdW-DF2's tests of this slab with Cl, CO and an adatom, a finer k-mesh than the energies' moved an energy of adsorption by up to 0.01 eV (0.6%), a wider cell (where the site was the same) by 0.007 eV (0.4%), and more held layers by 0.02 eV (1.1%), where the percentages are of those energies' mean size.", "method": "Plane-wave PAW DFT in our DFT code. rev-vdW-DF2 made the structures and vibrations, from starts that learned potentials proposed, and r²SCAN+rVV10, optB88-vdW and RPBE are single points on those structures. optB88-vdW is close kin to rev-vdW-DF2, so their agreement shows little, and RPBE has no dispersion, so it binds large fragments too weakly. A star marks what is adsorbed. Each fragment is alone in its cell on a clean face, where a film that grows is crowded and rough. Energies are electronic, with no zero-point energy unless they say so. The slab is Rh80, with its lowest 48 atoms held, in a cell of 1.16 nm² by 25 Å, with a dipole correction. Its k-mesh is 2×2 shifted for structures and 3×3 for energies, which are extrapolated from a Gaussian smearing of 0.2 eV. Each energy had a search for lower electronic states. rev-vdW-DF2's also tested for a magnet, and the other methods have spin only where it found one. Wavenumbers are with the slab held still, so by the reduced mass the stretch of a bond to one of its atoms is too low, by up to about half where that atom is much the lighter. Reactants and products are each at their lowest found, and apart, from runs that aren't among those timed here. Atoms count as bonded within 1.22 times the sum of their covalent radii plus 0.1 Å, and hollows of different stacking aren't told apart.", "search": "The learned potential PET-MAD began 18 scans and 40 guesses with the bonds half made, and refined the lowest, which it also tried at 24 other places. Another learned potential climbed from 32 copies of the lowest tops. DFT tried 4 of the lowest paths, and a lower one may exist. Moves between sites and conformers are taken to be faster than the step. One calculator jumped between all these structures, which is the likely cause of any warning on its trajectory's energy.", "known_errors": ["Against 15 barriers of small molecules on Ru, Rh, Ir and NiAl, derived from measurements (three are those of functionals that match molecular beams, one of them RPBE), the mean absolute error was 0.41 eV (46% of the mean size) in rev-vdW-DF2, 0.50 (55%) in r²SCAN+rVV10, 0.35 (39%) in optB88-vdW and 0.16 (18%) in RPBE. On average rev-vdW-DF2 put the 7 from the gas 0.56 eV (77%) too low, the 5 splittings on the surface 0.29 eV (31%) too low and the 3 recombinations 0.28 eV (22%) too high. In rev-vdW-DF2, 29 differences between them of over 0.2 eV (0.87 on average) were 58% off, and 86% had the right sign. So rev-vdW-DF2 missed our pass mark (0.2 eV and 25%, with differences under 50% off and 85% right in sign). RPBE met it. Trends between faces are barely tested. No measured case had a halogen, a precursor or a large ligand, or was on Mo or a silicide.", "In all 26 whole reactions that were checked against tabulated enthalpies (of metal halides, carbonyls and RuO₄), all four methods put the way from the gaseous precursor to the film too far uphill, by a mean 1.6 to 1.9 eV a molecule (47% to 57% of the mean size). Their spread doesn't show this error, and how it's shared among the steps is unknown.", "A random 162 steps were searched again on PET-MAD alone, about three times as hard and from another seed. In rev-vdW-DF2 its top was over 0.1 eV lower (about 14% of a typical barrier) in 24, and that much higher in 11. Only 10 of the lower ones were converged saddles that lead to the products, and those were at most 0.5 eV lower.", "As a test of the program alone, VASP made r²SCAN+rVV10 single points on the same structures for 1099 steps of smaller fragments without spin. Its barriers differed from our DFT code's by a mean 0.004 eV (0.6% of their mean size), and by at most 0.03."], "outcome": "The top is a saddle that was converged on DFT's forces, with a negative curvature along its mode. DFT relaxations from its two sides gave the structures before and after it. Those could stop at 0.05 eV/Å, so either may be a shelf and no true minimum.", "top_above_the_reactants_eV": {"rev-vdW-DF2": 0.47, "r²SCAN+rVV10": 0.49, "optB88-vdW": 0.55, "RPBE": 0.55, "range": "0.08 eV, 16% of their mean size (0.08 eV without RPBE)"}, "reaction_energy_eV": {"rev-vdW-DF2": -0.45, "r²SCAN+rVV10": -0.5, "optB88-vdW": -0.4, "RPBE": -0.38, "range": "0.12 eV, 28% of their mean size (0.10 eV without RPBE)", "signs": "agree"}, "rates": {"about": "By transition-state theory, at kT/h over the highest in free energy of the top and the two sides, with no tunnelling, diffusion or count of equivalent paths. Where two fragments meet, a constant is per site, and is to be multiplied by both coverages. The adsorbate's atoms vibrate harmonically on a rigid slab, with imaginary modes and those under 50 cm⁻¹ raised to that, which understates the entropy of what is loosely bound.", "°C": [200, 300, 400], "forward": {"rev-vdW-DF2_zero_point_change_to_the_top_eV": -0.14, "rev-vdW-DF2_prefactor_over_the_top_at_300_°C_per_s": "6.8e+12", "log10_rate_constant_per_s": {"rev-vdW-DF2": [9.2, 9.9, 10.4], "r²SCAN+rVV10": [9.0, 9.7, 10.2], "optB88-vdW": [8.4, 9.2, 9.8], "RPBE": [8.4, 9.2, 9.8], "range": [0.8, 0.7, 0.6], "range_without_RPBE": [0.8, 0.7, 0.6]}}, "backward": {"rev-vdW-DF2_zero_point_change_to_the_top_eV": -0.01, "rev-vdW-DF2_prefactor_over_the_top_at_300_°C_per_s": "9.5e+12", "log10_rate_constant_per_s": {"rev-vdW-DF2": [3.3, 5.0, 6.2], "r²SCAN+rVV10": [2.5, 4.4, 5.7], "optB88-vdW": [2.9, 4.7, 5.9], "RPBE": [3.2, 4.9, 6.1], "range": [0.8, 0.6, 0.5], "range_without_RPBE": [0.8, 0.6, 0.5]}}}, "in_rev-vdW-DF2": {"apart": {"Rh(MeCp)*": "Rh to 4 Rh; C to 1 Rh (×5)", "Rh(cyclo[C(CH2)CHCHCHCH])*": "Rh to 4 Rh; C to 1 Rh (×5)", "H*": "H to 2 Rh"}, "along_the_path": {"before": {"eV_against_the_top_on_the_structures_mesh": -0.49, "parting_C2–H5_Å": 1.12, "bonded": "Rh to 4 Rh; C to 1 Rh (×5)"}, "top": {"eV_against_the_top_on_the_structures_mesh": 0.0, "parting_C2–H5_Å": 1.5, "bonded": "Rh to 4 Rh; C to 1 Rh (×5)"}, "after": {"eV_against_the_top_on_the_structures_mesh": -0.97, "parting_C2–H5_Å": 3.67, "bonded": "Rh to 4 Rh; H to 1 Rh; C to 1 Rh (×5)"}}, "at_the_top": {"bonds_to_the_slab_Å": {"Rh1–Rh(s)": [2.55, 2.56, 2.58, 2.6], "C6–Rh(s)": [2.2], "C7–Rh(s)": [2.13], "C9–Rh(s)": [2.11], "C11–Rh(s)": [2.31], "C13–Rh(s)": [2.24]}, "own_bonds_Å": {"Rh1–C2": 2.19, "Rh1–H5": 1.65, "C2–C6": 1.48, "C6–C7": 1.49, "C7–C9": 1.48, "C9–C11": 1.46, "C6–C13": 1.48, "C11–C13": 1.44}, "bader_charge_e": -0.17, "bader_charges_e": {"Rh1": 0.04, "C2": -0.12, "C6": -0.06, "C7": -0.1, "C9": -0.09, "C11": -0.1, "C13": -0.1}, "work_function_eV": {"clean": 5.37, "with_it": 4.37}, "d_band_centre_of_the_bonded_atoms_when_clean_eV": -1.69, "largest_move_of_a_slab_atom_Å": 0.14, "wavenumbers_cm-1": "931i 78 98 102 121 148 172 273 293 331 404 430 555 579 587 696 711 748 754 770 798 862 868 934 954 983 1027 1060 1130 1191 1233 1274 1318 1337 1373 1691 2897 2993 3002 3042 3078 3104", "structure_Å": "Rh1 0.00 0.00 1.72; C2 1.69 0.68 2.94; H3 2.47 0.09 3.43; H4 0.92 0.96 3.68; H5 1.55 -0.49 2.01; C6 2.23 1.82 2.15; C7 3.69 2.05 2.04; H8 4.37 1.40 2.60; C9 3.90 3.51 2.05; H10 4.78 3.95 2.54; C11 2.59 4.16 2.11; H12 2.45 5.18 2.46; C13 1.57 3.14 2.14; H14 0.58 3.29 2.57; Rh(s) 1.45 -1.35 0.05; Rh(s) 1.46 1.41 0.13; Rh(s) -1.31 -1.36 0.02; Rh(s) -1.32 1.39 0.02; Rh(s) 4.13 1.41 0.05; Rh(s) 4.14 4.09 0.03; Rh(s) 1.41 4.10 0.12"}}, "doubts": ["Some of these results are doubtful; see the notes after them."], "notes_on_the_results": {"doubts": ["Rh(MeCp)* has a ligand that touches its Rh only by another atom than the usual C, which is 3.08 Å away.", "Rh(MeCp)* has a ring that lies on the slab, and holds its Rh by only one carbon, so it's well on the way to splitting.", "Rh(cyclo[C(CH2)CHCHCHCH])* has a ring that lies on the slab, and holds its Rh by only one carbon, so it's well on the way to splitting."]}, "run_times": ["a search for a fragment's poses with the learned potential PET-MAD (94 atoms): 738 s on 16 vCPUs (AMD EPYC).", "a search for a step's saddles with the learned potential PET-MAD (94 atoms): 802 s on 16 vCPUs (AMD EPYC).", "rev-vdW-DF2 search for a saddle and its ends in our DFT code, with the learned potential PET-MAD choosing the steps, 2 runs (94 atoms): 831 to 1,184 s each on 16 vCPUs (AMD EPYC).", "rev-vdW-DF2 relaxation of a slab in our DFT code (80 atoms): 67 s on 16 vCPUs (Intel Xeon).", "rev-vdW-DF2 single point on a slab in our DFT code, with a search for lower electronic states, 3 runs (80 to 94 atoms): 36 to 509 s each on 16 vCPUs (AMD EPYC).", "r²SCAN+rVV10 single point on a slab in our DFT code, with a search for lower electronic states, 2 runs (80 to 94 atoms): 157 to 274 s each on 16 vCPUs (AMD EPYC).", "optB88-vdW single point on a slab in our DFT code, with a search for lower electronic states, 2 runs (80 to 94 atoms): 129 to 199 s each on 16 vCPUs (Intel Xeon).", "RPBE single point on a slab in our DFT code, with a search for lower electronic states, 2 runs (80 to 94 atoms): 61 to 153 s each on 16 vCPUs (AMD EPYC, Intel Xeon).", "searches for saddles and their ends with a learned potential, and not DFT (94 atoms): 34 s on one shared H100.", "rev-vdW-DF2 force constants of an adsorbate by finite differences in our DFT code, 3 runs (94 atoms): 753 to 1,278 s each on 16 vCPUs (Intel Xeon)."]}